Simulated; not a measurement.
{"formula": "Ta3N5", "space_group": "Cmcm", "property": "a calculation that gave no result", "of": "the paramagnet's gap, local moments and mass enhancement, from its d electrons' repulsion", "method": {"name": "DFT+DMFT, starting from the crystal as relaxed in r²SCAN", "program": "Quantum ESPRESSO 7.5", "settings": {"double_counting": "following", "kelvin": 600, "anion_u": true}, "in_general": "Dynamical mean-field theory solves open d shells' density–density repulsion by quantum Monte Carlo, without magnetic order, spin–orbit coupling or correlations between atoms. It starts from DFT, with a fixed U lowering anions' p levels. U is from linear response (±0.5 eV), and J 70% of the atom's. Gaps are mostly within 1 eV of measurement (Fe₂O₃'s is nearly doubled), γ within about threefold. Some Mott insulators stay metallic. Its bands are r²SCAN's, or PBEsol's if that loop fails, lets a d count run away or loses a high spin. In our tests its gaps on r²SCAN's and PBEsol's bands differed by up to about 0.8 eV, either way. On r²SCAN's its γ was lower in 9 of 10 metals, typically by 15%, and so further below measurement in 8. On r²SCAN's bands over a third of the high-spin oxides of Mn, Fe and Co didn't settle, and so got no values. On PBEsol's, the fluoride MnF₂'s gap is 2 to 4 eV too narrow. Quantum ESPRESSO gives the bands and U. TRIQS gives the orbitals and lattice sums, and w2dynamics the Monte Carlo, which TRIQS repeats. Our own scripts run the loop, fit the self-energy, and derive gaps, masses and γ."}, "notes": ["Its times may leave out other runs that it had begun."], "structure": {"cell": {"a": 3.873, "b": 10.261, "c": 10.296}, "sites": [["Ta", "4c", 0, 0.1968, 0.25], ["Ta", "8f", 0, 0.1333, 0.56], ["N", "4c", 0, 0.763, 0.25], ["N", "8f", 0, 0.047, 0.1188], ["N", "8f", 0, 0.3079, 0.0741]], "relaxed_in": "r²SCAN", "starting_structure": "a measured one from the Crystallography Open Database"}, "notes_on_the_results": {"notes": ["In PBEsol without spin, the d shells of Ta1 and Ta2 have under 0.25 states in the nearest 1.5 eV of the filled bands or of the empty ones. That is this method's cut-off, so it finds no open shell to correlate."]}, "run_times": {"this_calculation": ["Quantum ESPRESSO, PBEsol ground state with its orbital projections (16 atoms): 32 s on 16 vCPUs (AMD EPYC)."]}}